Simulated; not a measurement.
{"formula": "Na5Gd4Si4O16F", "space_group": "I-4", "property": "lattice thermal conductivity", "of": {"temperature_K": 300}, "method": {"name": "the phonons' Boltzmann equation with three-phonon, four-phonon and isotope scattering but none by spins, and wave-like tunnelling between branches, on forces from r²SCAN", "program": "The DFT code, phono3py 4.13 and FourPhonon 1.3, with our own scripts for the force constants", "known_error": "In our test of r²SCAN near 300 K on 7 crystals with such strongly damped phonons, it was typically a factor of 1.4 from the measured value, and mostly too low. None of those was a metal or a magnet, or held hydrogen."}, "notes": ["The crystal is taken as perfectly ordered, and any mixing of its elements on one kind of site, as in a solid solution, would usually lower the conductivity, and greatly if their masses differ widely.", "The conductivity is a mean over directions, for the perfect lattice as it is at 0 K, whether or not that survives to this temperature.", "The force constants were fitted to the forces in 70 randomly displaced supercells, with Born charges found by perturbation theory with PBEsol, on the crystal as relaxed in that.", "The forces are those of the antiferromagnetic state that was calculated, at 0 K. Heat that the spins carry is left out, and so is their scattering of phonons. That scattering would lower the lattice's part, above all where the spins are disordered. In our test at 300 K, MnF₂, MnO and MnTe, and NiO and Fe₂O₃ with a U, came out at 0.7 to 1.4 times their measured conductivities, but Cr₂O₃ at 3.4 times.", "The strongest bonds set the cubic forces' share, which says little of a loosely held atom.", "The carriers' medians are weighted by the heat that each mode carries, and that of the free path needn't be the product of the other two. These medians follow whichever modes still carry the heat, so more scattering can raise them.", "Branches are counted from the lowest at each wavevector.", "The phonons' mesh has 162 wavevectors, and a listed mode's share of the heat is that of all its equivalent wavevectors together. The modes nearest Γ also stand for the longer waves that the mesh misses, so their shares, and those of the lowest frequencies, depend on the mesh. The four-phonon rates are sampled at random, so the lifetime and share of a mode that is scattered mostly that way can be far off.", "Tunnelling between branches is in the conductivity, and is left out of the shares of the heat and of the medians.", "An element's sites are numbered in the order in which the structure lists them.", "The heat capacity and the diffusivity too are the vibrations' alone.", "Wavevectors q are in the reciprocal axes of the conventional cell.", "The remaining notes are on the crystal's structure and ground state.", "The gap in r²SCAN is typically 20 to 30% too narrow, by our tests.", "r²SCAN can choose the wrong magnetic order, or give one to a crystal that really has none."], "caution": "Some of these results are doubtful; see the notes after them.", "structure": {"cell": {"a": 11.689, "c": 5.439}, "sites": [["Na", "2a", 0, 0, 0], ["Na", "8g", 0.0889, 0.3943, 0.4875], ["Gd", "8g", 0.1159, 0.8169, 0.4768], ["Si", "8g", 0.1031, 0.2474, 0.9893], ["O", "8g", 0.0345, 0.2101, 0.7413], ["O", "8g", 0.0482, 0.1851, 0.2287], ["O", "8g", 0.1079, 0.386, 0.0217], ["O", "8g", 0.2032, 0.7658, 0.062], ["F", "2b", 0, 0, 0.5]], "relaxed_in": "r²SCAN", "starting_structure": "a calculated one from the Materials Project"}, "values": {"conductivity_W_per_m_K": 1.4, "conductivity_by_axis_W_per_m_K": {"a": 1.2, "b": 1.2, "c": 1.6}, "isotopically_pure_conductivity_W_per_m_K": 1.4, "conductivity_in_100_nm_grains_W_per_m_K": 1.2, "conductivity_by_axis_within_one_100_nm_grain_W_per_m_K": {"a": 1.1, "b": 1.1, "c": 1.5}, "frequency_below_which_heat_is_carried_in_100_nm_grains_cm-1": {"50%": 53, "90%": 255}, "percent_of_heat_by_the_lowest_three_branches_in_100_nm_grains": 70, "lattice_thermal_diffusivity_mm2_per_s": 0.54, "isochoric_heat_capacity_MJ_per_m3_K": 2.5, "heat_carriers": {"median_free_path_nm": 11, "median_speed_km_per_s": 2.7, "median_lifetime_ps": 3.8, "percent_of_heat_capacity_that_carries_half_the_heat": 0.53}, "frequency_below_which_heat_is_carried_cm-1": {"50%": 53, "90%": 240}, "percent_of_heat_by_frequency_cm-1": {"0 to 50": 46, "50 to 100": 32, "100 to 150": 4, "150 to 200": 4, "200 to 250": 4, "250 to 300": 3, "300 to 350": 2, "over 350": 4}, "percent_of_heat_by_branch": {"1": 23, "2": 34, "3": 18, "4": 1, "5": 1, "6": 1, "7 to 90": 22}, "modes_that_carry_the_most_heat": [{"branch": 2, "at": "q = (1/3, 0, 1/9)", "equivalent_wavevectors": 8, "frequency_cm-1": 37, "speed_km_per_s": 3.0, "lifetime_ps": 7.5, "percent_of_heat": 7.3}, {"branch": 3, "at": "q = (1/3, 0, 0)", "equivalent_wavevectors": 4, "frequency_cm-1": 54, "speed_km_per_s": 5.2, "lifetime_ps": 3.9, "percent_of_heat": 7.2}, {"branch": 2, "at": "q = (1/3, 0, 0)", "equivalent_wavevectors": 4, "frequency_cm-1": 29, "speed_km_per_s": 2.9, "lifetime_ps": 11, "percent_of_heat": 6.2}, {"branch": 1, "at": "q = (1/3, 0, 1/9)", "equivalent_wavevectors": 8, "frequency_cm-1": 34, "speed_km_per_s": 2.8, "lifetime_ps": 6.0, "percent_of_heat": 4.9}, {"branch": 1, "at": "q = (1/3, 0, 0)", "equivalent_wavevectors": 4, "frequency_cm-1": 27, "speed_km_per_s": 2.8, "lifetime_ps": 7.7, "percent_of_heat": 4.3}, {"branch": 3, "at": "q = (1/3, 0, 1/9)", "equivalent_wavevectors": 8, "frequency_cm-1": 65, "speed_km_per_s": 4.7, "lifetime_ps": 1.8, "percent_of_heat": 4.2}, {"branch": 1, "at": "q = (0, 0, 1/9)", "equivalent_wavevectors": 2, "frequency_cm-1": 22, "speed_km_per_s": 3.2, "lifetime_ps": 18, "percent_of_heat": 3.8}, {"branch": 2, "at": "q = (0, 0, 1/9)", "equivalent_wavevectors": 2, "frequency_cm-1": 22, "speed_km_per_s": 3.2, "lifetime_ps": 18, "percent_of_heat": 3.8}], "heat_capacity_weighted_anharmonic_linewidth_percent_of_frequency": 4.2, "cubic_forces_at_classical_thermal_displacements_percent_of_harmonic": 15, "four_phonon_percent_of_heat_carrying_phonons_scattering": 22, "tunnelling_percent_of_conductivity": 38}, "ground_state": {"method": "r²SCAN", "program": "dft", "energy_above_hull_meV_per_atom": 0, "magnetic_order": "antiferromagnetic", "kind_of_order_is_decided_in_this_method": false}, "notes_on_the_results": {"notes": ["The conductivity would be 24% higher without four-phonon scattering, and unchanged in the relaxation-time approximation.", "Our own correction for the longest sound waves, which phono3py's mesh samples poorly, gives 12% of the conductivity.", "The grains' walls are taken to scatter every phonon. The conductivity in grains includes 0.51 W/(m K) of tunnelling, which was calculated again with the walls' scattering added to the modes' widths. The values by axis within one grain include tunnelling.", "Tunnelling isn't calculated again for the mean values without four-phonon scattering and with one isotope of each element, but is held at 0.51 W/(m K).", "By the fitted force constants, the lowest optical mode at Γ is 76 cm⁻¹, with 60% of its kinetic energy on Na (53% on Na1), 19% on Gd and 13% on O; and the lowest mode of the waves that double the cell, at q = (1/2, 1/2, 0), is 48 cm⁻¹, moving the atoms mostly along c, with 65% of its kinetic energy on Gd and 21% on O. A mode can be low because its atoms are heavy, so these shares needn't show which atom is held most loosely.", "At 300 K its phonons are strongly damped. Heat then also shifts their frequencies, which is left out, and can change the value by a third or more.", "A separate calculation of its harmonic spectrum, by frozen waves, found no imaginary mode at its own wavevectors.", "The remaining notes are on the crystal's structure and ground state.", "The magnetic order is undecided, since the lowest states are too close to rank with confidence."]}, "run_times": {"this_property": ["Drawing of randomly displaced supercells: 4 s on 4 vCPUs (AMD EPYC).", "r²SCAN single point, 74 runs (spin-polarised): from 21 s (90 atoms, 4 k-points) to 1.9 min (150 atoms, 8 k-points) on 16 vCPUs (AMD EPYC), summing to 64 min.", "PBEsol single point (30 atoms, 24 k-points, spin-polarised): 29 s on 4 vCPUs (AMD EPYC).", "PBEsol single point (30 atoms, 160 k-points, spin-polarised): 47 s on 16 vCPUs (AMD EPYC).", "PBEsol relaxation (30 atoms, 24 k-points, spin-polarised, 5 steps): 21 s on 16 vCPUs (AMD EPYC).", "PBEsol single point with band energies, 3 runs (30 atoms, 160 k-points, spin-polarised): from 61 s (bands at 42 k-points) to 66 s (bands at 64 k-points) on 16 vCPUs (AMD EPYC), summing to 3.1 min.", "PBEsol DFPT permittivity and Born charges with their ground state (30 atoms, 24 k-points, further k-points of its own for the field's response, spin-polarised): 84 s on 16 vCPUs (AMD EPYC).", "phono3py and FourPhonon, phonon Boltzmann transport with three-phonon scattering and randomly sampled four-phonon processes, after a fit of force constants to given forces (30 atoms, 162 three-phonon q-points): 8.4 min on 16 vCPUs (AMD EPYC).", "Together these used 21 vCPU-hours."]}}